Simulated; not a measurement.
{"formula": "Na2RaCl4", "space_group": "Cmcm", "property": "band gap", "method": {"name": "HSE06, without phonons or spin–orbit coupling, but for the values that name the coupling", "program": "dft"}, "notes": ["The change that spin–orbit coupling makes to the gap is from HSE06 made self-consistent with it.", "The remaining notes are on the crystal's structure and ground state.", "Nearly all the compounds of Ra from which the hull is built are copies of like elements' compounds, so a missing competing phase is likelier than usual."], "structure": {"cell": {"a": 4.276, "b": 12.793, "c": 13.534}, "sites": [["Na", "8f", 0, 0.3693, 0.0599], ["Ra", "4c", 0, 0.1124, 0.25], ["Cl", "4a", 0, 0, 0], ["Cl", "4c", 0, 0.4326, 0.25], ["Cl", "8f", 0, 0.2717, 0.6146]], "relaxed_in": "r²SCAN+rVV10", "starting_structure": "a guess, made by putting other elements into another crystal's structure, with its cell estimated from like compounds, by learned potentials and a fit to DFT's volumes"}, "values": {"band_gap_eV": 6.33, "gap_type": "direct", "valence_top_at": "Γ", "conduction_bottom_at": "Γ", "least_direct_gap_eV": 6.33, "band_gap_with_spin_orbit_eV": 6.28, "least_direct_gap_with_spin_orbit_eV": 6.28}, "ground_state": {"method": "r²SCAN+rVV10", "program": "dft", "energy_above_hull_meV_per_atom": 52, "band_gap_eV": 5.65, "band_gap_with_spin_orbit_eV": 5.62, "magnetic_order": "none"}, "notes_on_the_results": {"on_the_method": {"known_error": "In our tests on 19 halides to which it gave over 6 eV, HSE06 was 2 eV narrower than the measured gap on average."}}, "run_times": {"this_property": ["HSE06 single point with band energies (14 atoms, 12 k-points, bands at 3 k-points): 14 s on 16 vCPUs (Intel Xeon).", "HSE06 single point (14 atoms, 12 k-points): 10 s on 16 vCPUs (Intel Xeon).", "HSE06+SOC single point (14 atoms, 12 k-points): 3.0 min on 32 vCPUs (Intel Xeon).", "Together these used 1.7 vCPU-hours."]}}